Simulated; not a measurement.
{"formula": "CuAuF5", "space_group": "C2/c", "property": "infrared spectrum", "method": {"name": "r²SCAN+rVV10, from the harmonic vibrations at Γ and the Born charges, with those charges from Berry phases, and with the electronic permittivity in HSE06", "program": "dft", "known_error": "In our tests of r²SCAN on 200 measured infrared and Raman lines of 41 crystals, half of the frequencies were within 1.6% and nine in ten within 7%, soft ones worst, but no intensity was compared with a measurement; none of those tests was on a magnet."}, "notes": ["In our tests HSE06's electronic permittivity was 5% below the measured one in MnO, and 7 to 25% below PBEsol+U's in four oxides.", "By symmetry, the optical modes are 8Ag + 10Bg, seen in Raman spectra alone; and 10Au + 11Bu, seen in infrared spectra alone.", "Only a few kinds of bond are examined in naming a mode's motion, so it may also stretch others.", "The lines are at their harmonic, transverse frequencies. Stability away from Γ wasn't calculated. Intensities are areas, averaged over directions and for a mole of the formula as it's written. A relative one has the largest as 100, and is null where symmetry forbids the line. Brackets give the direction of the field that is absorbed. Only the main shares of the kinetic energy are given.", "The values leave out spin–orbit coupling.", "The remaining notes are on the crystal's structure and ground state.", "Without a U, the gap in r²SCAN+rVV10 of a compound with moments on an open d shell can be several times too narrow.", "r²SCAN+rVV10 can choose the wrong magnetic order, or give one to a crystal that really has none."], "caution": "The crystal's structure or ground state is in some doubt; see the notes after the results.", "structure": {"cell": {"a": 6.712, "b": 7.889, "c": 6.887, "beta": 92.76}, "sites": [["Cu", "4a", 0, 0, 0], ["Au", "4e", 0, 0.3803, 0.25], ["F", "4e", 0, 0.9003, 0.25], ["F", "8f", 0.127, 0.1934, 0.3938], ["F", "8f", 0.152, 0.448, 0.8937]], "relaxed_in": "r²SCAN+rVV10", "starting_structure": "a calculated one from the Alexandria database"}, "values": {"infrared_active_lines": 21, "strongest_line_cm-1": 577, "its_intensity_km_per_mol": 333, "total_intensity_km_per_mol": 1282, "highest_polar_longitudinal_frequency_cm-1": 641, "lines": [{"frequency_cm-1": 56, "symmetry": "Bg", "relative_intensity": null, "raman_active": true, "kinetic_energy": "Au 74%, F 26%"}, {"frequency_cm-1": 68, "symmetry": "Bu (⊥ b)", "relative_intensity": 7, "raman_active": false, "kinetic_energy": "Cu 52%, F 33%, Au 16%"}, {"frequency_cm-1": 76, "symmetry": "Ag", "relative_intensity": null, "raman_active": true, "kinetic_energy": "Au 68%, F 32%"}, {"frequency_cm-1": 102, "symmetry": "Bu (⊥ b)", "relative_intensity": 1, "raman_active": false, "kinetic_energy": "Cu 57%, F 23%, Au 20%"}, {"frequency_cm-1": 105, "symmetry": "Bg", "relative_intensity": null, "raman_active": true, "kinetic_energy": "Au 80%, F 20%"}, {"frequency_cm-1": 109, "symmetry": "Au (∥ b)", "relative_intensity": 0, "raman_active": false, "kinetic_energy": "Cu 91%"}, {"frequency_cm-1": 123, "symmetry": "Bg", "relative_intensity": null, "raman_active": true, "kinetic_energy": "F 93%"}, {"frequency_cm-1": 132, "symmetry": "Bu (⊥ b)", "relative_intensity": 2, "raman_active": false, "kinetic_energy": "F 61%, Cu 36%"}, {"frequency_cm-1": 141, "symmetry": "Au (∥ b)", "relative_intensity": 1, "raman_active": false, "kinetic_energy": "F 46%, Cu 40%"}, {"frequency_cm-1": 170, "symmetry": "Bu (⊥ b)", "relative_intensity": 16, "raman_active": false, "kinetic_energy": "F 75%, Cu 17%"}, {"frequency_cm-1": 173, "symmetry": "Au (∥ b)", "relative_intensity": 1, "raman_active": false, "kinetic_energy": "F 75%, Cu 21%"}, {"frequency_cm-1": 179, "symmetry": "Bu (⊥ b)", "relative_intensity": 0, "raman_active": false, "kinetic_energy": "F 68%, Cu 30%"}, {"frequency_cm-1": 184, "symmetry": "Bg", "relative_intensity": null, "raman_active": true, "kinetic_energy": "F 89%"}, {"frequency_cm-1": 200, "symmetry": "Ag", "relative_intensity": null, "raman_active": true, "kinetic_energy": "F 88%"}, {"frequency_cm-1": 202, "symmetry": "Bg", "relative_intensity": null, "raman_active": true, "kinetic_energy": "F 94%"}, {"frequency_cm-1": 214, "symmetry": "Ag", "relative_intensity": null, "raman_active": true, "kinetic_energy": "F 97%"}, {"frequency_cm-1": 216, "symmetry": "Au (∥ b)", "relative_intensity": 0, "raman_active": false, "kinetic_energy": "F 93%"}, {"frequency_cm-1": 227, "symmetry": "Bu (⊥ b)", "relative_intensity": 14, "raman_active": false, "kinetic_energy": "F 82%, Au 16%"}, {"frequency_cm-1": 235, "symmetry": "Au (∥ b)", "relative_intensity": 1, "raman_active": false, "kinetic_energy": "F 93%"}, {"frequency_cm-1": 249, "symmetry": "Bu (⊥ b)", "relative_intensity": 1, "raman_active": false, "kinetic_energy": "F 82%"}, {"frequency_cm-1": 254, "symmetry": "Ag", "relative_intensity": null, "raman_active": true, "kinetic_energy": "F 99%"}, {"frequency_cm-1": 263, "symmetry": "Bg", "relative_intensity": null, "raman_active": true, "kinetic_energy": "F 95%"}, {"frequency_cm-1": 278, "symmetry": "Au (∥ b)", "relative_intensity": 0, "raman_active": false, "kinetic_energy": "F 55%, Cu 41%"}, {"frequency_cm-1": 299, "symmetry": "Ag", "relative_intensity": null, "raman_active": true, "kinetic_energy": "F 100%"}, {"frequency_cm-1": 376, "symmetry": "Bg", "relative_intensity": null, "raman_active": true, "kinetic_energy": "F 100%", "motion": "stretches Cu–F"}, {"frequency_cm-1": 395, "symmetry": "Bu (⊥ b)", "relative_intensity": 11, "raman_active": false, "kinetic_energy": "F 64%, Cu 32%", "motion": "stretches Cu–F"}, {"frequency_cm-1": 398, "symmetry": "Au (∥ b)", "relative_intensity": 22, "raman_active": false, "kinetic_energy": "F 59%, Cu 40%", "motion": "stretches Cu–F"}, {"frequency_cm-1": 416, "symmetry": "Au (∥ b)", "relative_intensity": 3, "raman_active": false, "kinetic_energy": "F 62%, Cu 38%", "motion": "stretches Cu–F"}, {"frequency_cm-1": 430, "symmetry": "Ag", "relative_intensity": null, "raman_active": true, "kinetic_energy": "F 100%"}, {"frequency_cm-1": 456, "symmetry": "Bg", "relative_intensity": null, "raman_active": true, "kinetic_energy": "F 97%", "motion": "stretches Cu–F"}, {"frequency_cm-1": 505, "symmetry": "Bu (⊥ b)", "relative_intensity": 78, "raman_active": false, "kinetic_energy": "F 78%, Cu 22%", "motion": "stretches Cu–F"}, {"frequency_cm-1": 518, "symmetry": "Bg", "relative_intensity": null, "raman_active": true, "kinetic_energy": "F 98%", "motion": "stretches Au–F"}, {"frequency_cm-1": 528, "symmetry": "Bu (⊥ b)", "relative_intensity": 33, "raman_active": false, "kinetic_energy": "F 94%", "motion": "stretches Au–F"}, {"frequency_cm-1": 536, "symmetry": "Ag", "relative_intensity": null, "raman_active": true, "kinetic_energy": "F 93%", "motion": "stretches Au–F"}, {"frequency_cm-1": 553, "symmetry": "Au (∥ b)", "relative_intensity": 25, "raman_active": false, "kinetic_energy": "F 93%", "motion": "stretches Au–F"}, {"frequency_cm-1": 565, "symmetry": "Ag", "relative_intensity": null, "raman_active": true, "kinetic_energy": "F 90%", "motion": "stretches Au–F"}, {"frequency_cm-1": 569, "symmetry": "Bu (⊥ b)", "relative_intensity": 66, "raman_active": false, "kinetic_energy": "F 88%", "motion": "stretches Au–F"}, {"frequency_cm-1": 577, "symmetry": "Au (∥ b)", "relative_intensity": 100, "raman_active": false, "kinetic_energy": "F 89%", "motion": "stretches Au–F"}, {"frequency_cm-1": 593, "symmetry": "Bg", "relative_intensity": null, "raman_active": true, "kinetic_energy": "F 88%", "motion": "stretches Au–F"}]}, "ground_state": {"method": "r²SCAN+rVV10", "program": "dft", "energy_above_hull_meV_per_atom": 59, "magnetic_order": "antiferromagnetic"}, "notes_on_the_results": {"notes": ["The Born charges, as means over directions and each element's atoms, are 2.17 for Cu, 2.41 for Au and −0.92 for F. A line's dipole needn't follow from the mean Born charges, since their principal values run from 1.47 to 2.74 for Cu, from 1.04 to 3.24 for Au and from −1.80 to −0.32 for F.", "The remaining notes are on the crystal's structure and ground state.", "Another structure of this formula, a measured one (COD 1510115) in space group P-1, lies 56 meV per atom below the crystal."]}, "run_times": {"this_property": ["r²SCAN+rVV10 finite-difference Γ-point phonons with their ground state (28 atoms, 48 k-points, spin-polarised): 7.7 min on 16 vCPUs (AMD EPYC).", "r²SCAN+rVV10 single point with Berry-phase polarisation, 22 runs (28 atoms, 100 k-points, spin-polarised): 14 to 94 s each on 16 vCPUs, summing to 15 min.", "HSE06 single point (28 atoms, 16 k-points, spin-polarised): 34 s on 16 vCPUs (AMD EPYC).", "HSE06 DFPT permittivity and Born charges with their ground state (28 atoms, 16 k-points, further k-points of its own for the field's response, spin-polarised): 5.2 min on 32 vCPUs (AMD EPYC).", "Together these used 9.0 vCPU-hours."]}}